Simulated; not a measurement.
{"material": "Fm-3m Co₂FeGa(100) on I4/mmm Gd₂BiO₂(001)", "family": "joints between two conductors", "design": {"substrate": "Gd2BiO2", "film": "Co2FeGa", "fit": 1}, "method": "One abrupt interface between two stoichiometric slabs in vacuum, at 0 K, with the film strained to the substrate. Indices are on the axes of each space group's standard setting. Each crystal was relaxed beforehand in r²SCAN+rVV10 in VASP. The learned potential PET-MAD ranked its faces and endings, and with D3 chose the arrangement, and but for magnetic metals and some other magnets set the film's thinning and inner displacements and each slab's far face, which DFT holds as they are. r²SCAN+rVV10 in our DFT code (PAW, 480 eV, dipole correction) relaxed up to 6 Å on each side of the interface, and the same atoms of each slab alone, for up to three pairs of endings. The values are those of the pair with the highest work of separation less the cost of its two cuts, which is the potential's less what the bare slabs gain in DFT.", "check_against_measurements": {"summary": "The works were compared with published values for 30 pairs. The 6 pairs of solid elements, whose values rest on estimated surface energies, were 0.27 J/m² off (root mean square), but the 24 of a metal on a carbide, nitride or boride, mostly measured as liquid drops and then raised by 28% (the median by which the solid metals' calculated surface energies exceed their liquids' measured surface tensions), were 1.3 J/m² too high on average, and their differences hardly beat predicting none (1.15 against 1.26 J/m²). The work functions of 41 faces, nearly all of elements, were 0.31 eV off, and 0.11 eV too low on average. Works between other compounds, and the distance, are unchecked. About a fifth of the library was added after this comparison: most of its magnets, ordered alloys and semimetals, every crystal of over 24 atoms, and those with Pr, Nd or a noble gas.", "properties": {"work of separation": {"bar": "missed, with an error in a change of 1.18 J/m², against a bar of 0.45 and 1.44 for predicting no change", "least_change_taken_as_resolved": "1.45 J/m²"}, "contact potential": {"bar": "missed, with an error in a change of 0.41 eV, against a bar of 0.30 and 0.82 for predicting no change", "least_change_taken_as_resolved": "0.45 eV"}}}, "known_limit": "Where our DFT code holds a lanthanide's 4f shell in the core, it uses pslibrary's PAW files with an added f projector. That projector was set by agreement with VASP, so a repeat in VASP isn't wholly independent.", "warnings": ["r²SCAN often makes a magnetic metal's moments too large, as it may Co₂FeGa's.", "The 4f electrons of Gd are held in the core, as for a trivalent atom, by pslibrary's PAW files with an added f projector that was set by agreement with VASP.", "Nothing tests how far the two crystals would react in time, or whether this interface could be grown. Other faces, endings or oxygen contents can give very different values."], "substrate": {"formula": "Gd2BiO2", "space_group": "I4/mmm", "lattice_lengths_A": [3.882, 3.882, 13.511], "face": "(001)", "cells_in_the_ending": 1, "outer_planes_before_relaxing": "Bi, Gd at 2.3 Å", "on_the_relaxed_bare_face": "each element's outermost atom lies at a depth of 0.0 Å for Bi, 2.5 Å for Gd and 3.7 Å for O", "bare_work_function_eV": 5.33}, "film": {"formula": "Co2FeGa", "space_group": "Fm-3m", "lattice_lengths_A": [5.653, 5.653, 5.653], "face": "(100)", "cells_in_the_ending": 1, "outer_planes_before_relaxing": "Co₂, FeGa at 1.4 Å, Co₂ at 2.8 Å", "on_the_relaxed_bare_face": "each element's outermost atom lies at a depth of 0.0 Å for Co, 1.5 Å for Ga and 1.6 Å for Fe", "note": "The lattice lengths are the unstrained crystal's, and the bare levels the strained film's.", "bare_work_function_eV": 4.26}, "fit": "1 cell of Co₂FeGa(100) on 1 of Gd₂BiO₂(001), with [01-1] along [010], in 15.1 Å² and 30 atoms; the film is strained by −2.9% and −2.9% in the plane and +3.2% along its normal", "values": {"work_of_separation_J_per_m2": 2.86, "shortest_distance_across_A": 2.61, "contact_potential_eV": -1.07}, "standard_errors": {"work_of_separation_J_per_m2": 0.18, "contact_potential_eV": 0.67, "shortest_distance_across_A": 0.25}, "definitions": {"work_of_separation_J_per_m2": "The energy to part the interface into two relaxed slabs, with the film still strained.", "shortest_distance_across_A": "The shortest distance between an atom of the substrate and one of the film.", "contact_potential_eV": "The film's work function less the substrate's, on the bare faces that join.", "standard_errors": "Rough allowances for tied endings, a field in a slab, charge in r²SCAN's bands or a semimetal's gap on the k-mesh. They aren't statistical, and leave out the method's own error."}, "search": ["the learned potential PET-MAD, with D3's dispersion, relaxed 32 placings of 4 pairs of endings, and has a work of separation of 3.11 J/m² for this one", "Gd₂BiO₂ ends, before relaxing and in one cell of its face, in Bi, Gd at 2.3 Å", "Co₂FeGa ends, before relaxing and in one cell of its face, in Co₂, FeGa at 1.4 Å, Co₂ at 2.8 Å", "the potential has no spin, and was given Y in place of Gd, Ni in place of Co and Cr in place of Fe", "in the search, magnetic Co₂FeGa kept its bulk's structure throughout"], "other_endings": ["in the same DFT with Gd₂BiO₂ ending in Gd, O₂ at 1.1 Å, Gd at 2.3 Å, which ranks 0.37 J/m² behind: contact potential +0.28 eV and work of separation 2.50 J/m², with a bare work function of 3.99 eV for Gd₂BiO₂ and Co–Gd nearest across (its joined cell's furthest atom, of Gd, moved 0.12 Å)", "in the same DFT with Gd₂BiO₂ ending in Gd, O₂ at 1.1 Å, Gd at 2.3 Å and Co₂FeGa ending in FeGa, Co₂ at 1.4 Å, FeGa at 2.8 Å, which ranks 0.63 J/m² behind: contact potential +0.25 eV and work of separation 2.29 J/m², with a bare work function of 3.99 eV for Gd₂BiO₂, a bare work function of 4.24 eV for Co₂FeGa and Ga–Gd nearest across (its joined cell's furthest atom, of Ga, moved 0.19 Å)", "another pair of endings ties with the first, in this ranking or in the potential's alone, so its values could have come first"], "bonding": "shortest distance across 2.61 Å (Co–Bi, the film's atom first); contacts within 1.17 times their covalent radii and 0.7 Å of both atoms' shortest: Co–Bi 26.5 per nm² at 2.61–2.62 Å, Fe–Bi 6.6 per nm² at 3.18 Å", "magnetism": ["bulk Co₂FeGa is ferromagnetic, with 1.2 µB on Co and 2.9 µB on Fe and 5.1 µB for each formula unit, which came lowest from 10 collinear starts in VASP's r²SCAN before it was relaxed, by 144 meV for each magnetic atom; longer and non-collinear orders weren't tried, and the real crystal's may differ", "in our DFT code's spheres, which differ from VASP's, its magnetic atoms nearest the interface have 1.1 µB on Co, against 1.9 µB on Co at the bare face; inside the slab they have 2.9 µB on Fe and 1.3 µB on Co", "with spins started as in the bulk, the joined cell has 25.5 µB, and its parts 28.2"], "moments_of_the_structures_atoms_bohr_magnetons": [-0.0, -0.0, -0.0, 0.0, 0.0, -0.0, -0.0, -0.0, -0.0, -0.06, 3.15, -0.09, 1.48, 1.48, 2.91, -0.06, 1.32, 1.32, 2.9, -0.06, 1.3, 1.3, 2.92, -0.06, 1.27, 1.27, 2.77, -0.07, 1.11, 1.11], "structure": {"cell_A": [[3.882, 0.0, 0.0], [0.0, 3.882, 0.0], [0.0, 0.0, 40.32]], "symbols": "Gd O O Gd Bi Gd O O Gd Bi Fe Ga Co Co Fe Ga Co Co Fe Ga Co Co Fe Ga Co Co Fe Ga Co Co", "substrate_atoms": 10, "positions_from_the_learned_potential_A": [[1.94, 1.94, 7.33], [1.94, 0.0, 8.28], [3.88, 1.94, 8.28], [3.88, 0.0, 9.5], [1.94, 1.94, 11.55], [3.88, 0.01, 13.69], [3.88, 1.95, 14.81], [1.94, 0.01, 14.81], [1.94, 1.95, 15.87], [0.01, 3.88, 18.07], [0.01, 3.88, 32.99], [1.95, 1.94, 32.99], [1.95, 3.88, 31.53], [0.01, 1.94, 31.53], [1.95, 1.94, 30.07], [0.01, 3.88, 30.07], [0.01, 1.94, 28.62], [1.95, 3.88, 28.62], [0.01, 3.88, 27.16], [1.95, 1.94, 27.16], [1.95, 3.88, 25.7], [0.01, 1.94, 25.7], [1.95, 1.94, 24.24], [0.01, 3.88, 24.24], [0.01, 1.94, 22.78], [1.95, 3.88, 22.78], [0.01, 3.88, 21.33], [1.95, 1.94, 21.33], [1.95, 3.88, 19.87], [0.01, 1.94, 19.87]], "relaxed_positions_A": [[1.94, 1.94, 7.33], [1.94, 0.0, 8.28], [3.88, 1.94, 8.28], [3.88, 0.0, 9.5], [1.94, 1.94, 11.55], [3.88, -0.0, 13.67], [3.88, 1.94, 14.84], [1.94, 0.0, 14.84], [1.94, 1.94, 15.94], [-0.0, 3.88, 18.04], [0.01, 3.88, 32.9], [1.95, 1.94, 32.9], [1.95, 3.88, 31.44], [0.01, 1.94, 31.44], [1.95, 1.94, 29.98], [0.01, 3.88, 29.98], [0.01, 1.94, 28.52], [1.95, 3.88, 28.52], [0.01, 3.88, 27.07], [1.95, 1.94, 27.07], [1.95, 3.88, 25.61], [0.01, 1.94, 25.61], [1.95, 1.94, 24.13], [0.01, 3.88, 24.14], [0.01, 1.94, 22.67], [1.95, 3.88, 22.67], [0.01, 3.88, 21.21], [1.96, 1.94, 21.19], [1.95, 3.87, 19.79], [0.02, 1.94, 19.79]], "largest_force_eV_per_A": 0.01}, "run_times": ["structure search with the learned potential PET-MAD and D3 (30 atoms): 81 s on 16 vCPUs (AMD EPYC).", "r²SCAN+rVV10 relaxation of a slab in our DFT code, 6 runs (10 to 30 atoms): 28 to 3,719 s each on 16 vCPUs (AMD EPYC, Intel Xeon).", "r²SCAN+rVV10 single point of a slab in our DFT code, 5 runs (10 to 30 atoms): 26 to 736 s each on 16 vCPUs (AMD EPYC, Intel Xeon).", "r²SCAN+rVV10 relaxation of a slab in our DFT code, 2 runs (20 atoms): 124 to 175 s each on 16 vCPUs (Intel Xeon).", "r²SCAN+rVV10 single point of a slab in our DFT code, 2 runs (20 atoms): 76 to 122 s each on 16 vCPUs (Intel Xeon)."]}